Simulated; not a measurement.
{"formula": "Zr4ON", "space_group": "I4_1md", "property": "phonon-limited electrical resistivity", "method": {"name": "An attempt at harmonic phonons and their coupling to the electrons by linear response in r²SCAN, without spin–orbit coupling", "program": "dft", "known_error": "In our tests, several metals that have been made had an imaginary phonon in PBEsol, and of the 48 that didn't, three had one in r²SCAN."}, "structure": {"cell": {"a": 7.646, "c": 6.593}, "sites": [["Zr", "8b", 0, 0.2067, 0], ["Zr", "8b", 0, 0.2073, 0.4922], ["O", "4a", 0, 0, 0.7466], ["N", "4a", 0, 0, 0.245]], "relaxed_in": "r²SCAN", "starting_structure": "a calculated one from the Alexandria database"}, "values": {"resistivity_300K_microohm_cm": null}, "ground_state": {"method": "r²SCAN", "program": "dft", "energy_above_hull_meV_per_atom": 20, "magnetic_order": "none"}, "notes_on_the_results": {"notes": ["No value is given. Its phonons are real at the calculated wavevectors but come out imaginary between them, as they do in a crystal that is nearly unstable, or on a mesh that is too coarse. One such is 2.2i meV, which may be a real instability or the interpolation's fault. There were 2 runs, in which the phonons' mesh, the k-points and the Fermi surface's mesh stood for supercells of the following widths. At 13, 38 and 89 Å, some phonons came out imaginary between the calculated wavevectors. At 19, 38 and 101 Å, the same happened. No larger mesh was tried, by our limits on a calculation's memory and time."]}, "run_times": {"this_property": ["r²SCAN single point, 2 runs (12 atoms): 7 s (45 k-points) and 25 s (8×8×8 k-mesh) on 4 vCPUs (AMD EPYC).", "r²SCAN relaxation (12 atoms, 192 k-points, 3 steps): 10 s on 16 vCPUs (AMD EPYC).", "r²SCAN DFPT electron–phonon coupling with its ground state, Boltzmann resistivity and Eliashberg equations, completed despite an imaginary phonon, 2 runs (12 atoms, 6×6×6 k-mesh): 16 min (2×2×2 q-mesh, 14×14×14 fine k- and q-mesh) and 21 min (3×3×3 q-mesh, 16×16×16 fine k- and q-mesh) on 60 vCPUs (Intel Xeon).", "Together these used 37 vCPU-hours."]}}